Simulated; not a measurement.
{"formula": "YCuSnSe3", "space_group": "P2_1/m", "property": "lattice thermal conductivity", "of": {"temperature_K": 300}, "method": {"name": "the phonons' Boltzmann equation with three-phonon, four-phonon and isotope scattering, and wave-like tunnelling between branches, on forces from r²SCAN", "program": "The DFT code, phono3py 4.13 and FourPhonon 1.3, with our own scripts for the force constants", "known_error": "In our test of r²SCAN near 300 K on 7 crystals with such strongly damped phonons, it was typically a factor of 1.4 from the measured value, and mostly too low."}, "notes": ["The crystal is taken as perfectly ordered, and any mixing of its elements on one kind of site, as in a solid solution, would usually lower the conductivity, and greatly if their masses differ widely.", "The conductivity is a mean over directions, for the perfect lattice as it is at 0 K, whether or not that survives to this temperature.", "The force constants were fitted to the forces in 118 randomly displaced supercells, with Born charges found by perturbation theory with r²SCAN.", "The strongest bonds set the cubic forces' share, which says little of a loosely held atom.", "The carriers' medians are weighted by the heat that each mode carries, and that of the free path needn't be the product of the other two. These medians follow whichever modes still carry the heat, so more scattering can raise them.", "Branches are counted from the lowest at each wavevector.", "The phonons' mesh has 675 wavevectors, and a listed mode's share of the heat is that of all its equivalent wavevectors together. The modes nearest Γ also stand for the longer waves that the mesh misses, so their shares, and those of the lowest frequencies, depend on the mesh.", "Tunnelling between branches is in the conductivity, and is left out of the shares of the heat and of the medians.", "An element's sites are numbered in the order in which the structure lists them.", "Wavevectors q are in the reciprocal axes of the conventional cell.", "The values leave out spin–orbit coupling.", "The remaining notes are on the crystal's structure and ground state.", "r²SCAN puts Cu's and Ag's filled d levels too high, so such a compound's gap is typically 0.6 to 1.1 eV too narrow, and can close."], "caution": "Some of these results are doubtful; see the notes after them.", "values": {"conductivity_W_per_m_K": 1.2, "conductivity_by_axis_W_per_m_K": {"a": 1.5, "b": 1.2, "c": 0.93}, "principal_conductivities_W_per_m_K": [0.86, 1.2, 1.5], "isotopically_pure_conductivity_W_per_m_K": 1.2, "conductivity_in_100_nm_grains_W_per_m_K": 0.94, "conductivity_by_axis_within_one_100_nm_grain_W_per_m_K": {"a": 1.2, "b": 1.0, "c": 0.67}, "frequency_below_which_heat_is_carried_in_100_nm_grains_cm-1": {"50%": 38, "90%": 124}, "percent_of_heat_by_the_lowest_three_branches_in_100_nm_grains": 60, "lattice_thermal_diffusivity_mm2_per_s": 0.73, "isochoric_heat_capacity_MJ_per_m3_K": 1.63, "heat_carriers": {"median_free_path_nm": 17, "median_speed_km_per_s": 1.7, "median_lifetime_ps": 11, "percent_of_heat_capacity_that_carries_half_the_heat": 0.92}, "frequency_below_which_heat_is_carried_cm-1": {"50%": 30, "90%": 119}, "percent_of_heat_by_frequency_cm-1": {"0 to 20": 28, "20 to 40": 37, "40 to 60": 13, "60 to 80": 5, "80 to 100": 2, "100 to 120": 6, "120 to 140": 3, "140 to 160": 1, "160 to 180": 2, "over 180": 3}, "percent_of_heat_by_branch": {"1": 23, "2": 23, "3": 22, "4": 3, "5": 4, "6": 1, "7 to 36": 22}, "modes_that_carry_the_most_heat": [{"branch": 3, "at": "q = (0, 0, 1/9)", "equivalent_wavevectors": 2, "frequency_cm-1": 18, "speed_km_per_s": 3.2, "lifetime_ps": 62, "percent_of_heat": 4.4}, {"branch": 2, "at": "q = (0, 1/5, 0)", "equivalent_wavevectors": 2, "frequency_cm-1": 12, "speed_km_per_s": 1.9, "lifetime_ps": 93, "percent_of_heat": 2.9}, {"branch": 1, "at": "q = (1/15, 0, 0)", "equivalent_wavevectors": 2, "frequency_cm-1": 11, "speed_km_per_s": 1.9, "lifetime_ps": 100, "percent_of_heat": 2.7}, {"branch": 3, "at": "q = (1/15, 0, −1/9)", "equivalent_wavevectors": 2, "frequency_cm-1": 25, "speed_km_per_s": 3.5, "lifetime_ps": 28, "percent_of_heat": 2.4}, {"branch": 2, "at": "q = (1/15, 0, 0)", "equivalent_wavevectors": 2, "frequency_cm-1": 12, "speed_km_per_s": 2.1, "lifetime_ps": 64, "percent_of_heat": 2.0}, {"branch": 1, "at": "q = (0, 1/5, 1/9)", "equivalent_wavevectors": 4, "frequency_cm-1": 15, "speed_km_per_s": 1.8, "lifetime_ps": 40, "percent_of_heat": 1.7}, {"branch": 3, "at": "q = (0, 1/5, 0)", "equivalent_wavevectors": 2, "frequency_cm-1": 22, "speed_km_per_s": 2.7, "lifetime_ps": 25, "percent_of_heat": 1.6}, {"branch": 2, "at": "q = (0, 0, 1/9)", "equivalent_wavevectors": 2, "frequency_cm-1": 12, "speed_km_per_s": 2.1, "lifetime_ps": 51, "percent_of_heat": 1.5}], "heat_capacity_weighted_anharmonic_linewidth_percent_of_frequency": 5.0, "cubic_forces_at_classical_thermal_displacements_percent_of_harmonic": 25, "four_phonon_percent_of_heat_carrying_phonons_scattering": 10, "tunnelling_percent_of_conductivity": 14}, "structure": {"cell": {"a": 4.146, "b": 10.649, "c": 6.991, "beta": 106.7}, "sites": [["Y", "2a", 0, 0, 0], ["Cu", "2e", 0.4377, 0.25, 0.9417], ["Sn", "2e", 0.6023, 0.25, 0.5153], ["Se", "2e", 0.0638, 0.25, 0.158], ["Se", "4f", 0.3651, 0.0658, 0.724]], "relaxed_in": "r²SCAN", "starting_structure": "a calculated one from the Alexandria database"}, "ground_state": {"method": "r²SCAN", "program": "dft", "energy_above_hull_meV_per_atom": 31, "magnetic_order": "none"}, "notes_on_the_results": {"notes": ["The direction of the lowest principal value lies 3° from the normal to a and b.", "The conductivity would be 11% higher without four-phonon scattering, and 1% lower in the relaxation-time approximation.", "Our own correction for the longest sound waves, which phono3py's mesh samples poorly, gives 12% of the conductivity.", "The grains' walls are taken to scatter every phonon. The conductivity in grains includes 0.17 W/(m K) of tunnelling, which was calculated again with the walls' scattering added to the modes' widths. The values by axis within one grain include tunnelling.", "Tunnelling isn't calculated again for the mean values without four-phonon scattering and with one isotope of each element, but is held at 0.17 W/(m K).", "By the fitted force constants, the lowest optical mode at Γ is 42 cm⁻¹, with 38% of its kinetic energy on Se (31% on Se2), 33% on Sn and 27% on Y; and the lowest mode of the waves that double the cell, at q = (0, 0, 1/2), is 14 cm⁻¹, moving the atoms mostly along b, with 39% of its kinetic energy on Se (33% on Se2), 38% on Sn and 17% on Y. Under 40 cm⁻¹ the fit can be off by tens of cm⁻¹, and can hide a weak instability. A mode can be low because its atoms are heavy, so these shares needn't show which atom is held most loosely.", "At 300 K its phonons are strongly damped. Heat then also shifts their frequencies, which is left out, and can change the value by a third or more.", "A separate calculation of its harmonic spectrum, by frozen waves, found no imaginary mode at its own wavevectors."]}, "run_times": {"this_property": ["Drawing of randomly displaced supercells: 1 s on 4 vCPUs (AMD EPYC).", "r²SCAN single point, 102 runs: from 7 s (36 atoms, 12 k-points) to 84 s (60 atoms, 24 k-points) on 16 vCPUs, summing to 49 min.", "r²SCAN single point, 20 runs: from 35 s (36 atoms, 2×2×2 k-mesh) to 58 s (36 atoms, 8 k-points) on 4 vCPUs (Intel Xeon), summing to 15 min.", "r²SCAN DFPT permittivity and Born charges with their ground state (12 atoms, 56 k-points, further k-points of its own for the field's response): 1.9 min on 16 vCPUs (Intel Xeon).", "phono3py and FourPhonon, phonon Boltzmann transport with three-phonon scattering and randomly sampled four-phonon processes, after a fit of force constants to given forces (12 atoms, 675 three-phonon q-points): 8.4 min on 16 vCPUs (AMD EPYC).", "Together these used 17 vCPU-hours."]}}